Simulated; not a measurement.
{"step": "Si2H6* + F* → SiH3SiH2* + HF*", "face": "HfSi(210)", "about": "Part of a network of reactions for the thermal atomic layer deposition of HfSi on itself. The slab was cut from the crystal at rev-vdW-DF2's lattice (a = 6.878, b = 3.778, c = 5.234 Å), and is 6.0 Å thick, with its lowest 42% of atoms held and Si outermost. In rev-vdW-DF2 it had the lowest surface energy of 39 endings of 9 low-index faces that aren't polar, each in its smallest cell, at chemical potentials midway between those of the film's equilibria with its two neighbouring solids. In rev-vdW-DF2's tests of this slab with Cl, CO and an adatom, a finer k-mesh than the energies' moved an energy of adsorption by up to 0.004 eV (0.2%), a wider cell (where the site was the same) by 0.009 eV (0.5%), and more held layers by 0.07 eV (4.1%), where the percentages are of those energies' mean size.", "method": "Plane-wave PAW DFT in our DFT code. rev-vdW-DF2 made the structures and vibrations, from starts that learned potentials proposed, and r²SCAN+rVV10, optB88-vdW and RPBE are single points on those structures. optB88-vdW is close kin to rev-vdW-DF2, so their agreement shows little, and RPBE has no dispersion, so it binds large fragments too weakly. A star marks what is adsorbed. Each fragment is alone in its cell on a clean face, where a film that grows is crowded and rough. Energies are electronic, with no zero-point energy unless they say so. The slab is Hf24Si24, with its lowest 20 atoms held, in a cell of 1.07 nm² by 22.5 Å, with a dipole correction. Its k-mesh is 2×2 shifted for structures and 3×3 for energies, which are extrapolated from a Gaussian smearing of 0.2 eV. Each energy had a search for lower electronic states. rev-vdW-DF2's also tested for a magnet, and the other methods have spin only where it found one. Wavenumbers are with the slab held still, so by the reduced mass the stretch of a bond to one of its atoms is too low, by up to about half where that atom is much the lighter. Reactants and products are each at their lowest found, and apart, from runs that aren't among those timed here. For a metal complex that any cycle doses, a whole silane, H2, O2, O3 and N2O, that is only among the forms in which it lands from the gas. Atoms count as bonded within 1.22 times the sum of their covalent radii plus 0.1 Å, and hollows of different stacking aren't told apart.", "search": "The learned potential PET-MAD began 18 scans and 40 guesses with the bonds half made, and refined the lowest, which it also tried at 24 other places. Another learned potential climbed from 32 copies of the lowest tops. A second search began from a low pose of Si2H6* that DFT had relaxed. DFT tried 3 of the lowest paths, and a lower one may exist. Moves between sites and conformers are taken to be faster than the step. One calculator jumped between all these structures, which is the likely cause of any warning on its trajectory's energy.", "known_errors": ["Against 15 barriers of small molecules on Ru, Rh, Ir and NiAl, derived from measurements (three are those of functionals that match molecular beams, one of them RPBE), the mean absolute error was 0.41 eV (46% of the mean size) in rev-vdW-DF2, 0.50 (55%) in r²SCAN+rVV10, 0.35 (39%) in optB88-vdW and 0.16 (18%) in RPBE. On average rev-vdW-DF2 put the 7 from the gas 0.56 eV (77%) too low, the 5 splittings on the surface 0.29 eV (31%) too low and the 3 recombinations 0.28 eV (22%) too high. In rev-vdW-DF2, 29 differences between them of over 0.2 eV (0.87 on average) were 58% off, and 86% had the right sign. So rev-vdW-DF2 missed our pass mark (0.2 eV and 25%, with differences under 50% off and 85% right in sign). RPBE met it. Trends between faces are barely tested. No measured case had a halogen, a precursor or a large ligand, or was on Mo or a silicide.", "A random 162 steps were searched again on PET-MAD alone, about three times as hard and from another seed. In rev-vdW-DF2 its top was over 0.1 eV lower (about 14% of a typical barrier) in 24, and that much higher in 11. Only 10 of the lower ones were converged saddles that lead to the products, and those were at most 0.5 eV lower.", "As a test of the program alone, VASP made r²SCAN+rVV10 single points on the same structures for 1099 steps of smaller fragments without spin. Its barriers differed from our DFT code's by a mean 0.004 eV (0.6% of their mean size), and by at most 0.03."], "outcome": "On the lowest proposed path DFT couldn't converge this step's saddle, so the barrier is only an estimate, which may be too high or too low. The top is no stationary point: DFT relaxed it with its reacting coordinates held where PET-MAD's path was highest, and with springs on any other bond within the adsorbate that was about to part. ", "reaction_energy_eV": {"rev-vdW-DF2": 1.14, "r²SCAN+rVV10": 1.09, "optB88-vdW": 1.29, "RPBE": 1.15, "range": "0.20 eV, 17% of their mean size (0.20 eV without RPBE)", "signs": "agree"}, "in_rev-vdW-DF2": {"apart": {"Si2H6*": "Si to 2 Hf (×2); H to 1 Hf (×2)", "F*": "F to 1 Hf", "HF*": "F to 1 Hf", "SiH3SiH2*": "Si to 2 Hf and 1 Si; H to 1 Hf (×2); Si to 2 Hf"}, "at_the_top": {"bonds_to_the_slab_Å": {"Si1–Hf(s)": [2.76, 2.89], "H3–Hf(s)": [2.01], "Si5–Si(s)": [2.52], "Si5–Hf(s)": [2.64, 2.76], "H8–Hf(s)": [2.04], "F9–Hf(s)": [2.18]}, "own_bonds_Å": {"Si1–H2": 1.51, "Si1–H3": 1.6, "Si1–H4": 1.5, "Si1–Si5": 2.78, "Si5–H7": 1.5, "Si5–H8": 1.61, "H6–F9": 1.17}, "bader_charge_e": -1.23, "bader_charges_e": {"Si1": 1.53, "H2": -0.64, "H3": -0.65, "H4": -0.64, "Si5": 0.82, "H6": 0.33, "H7": -0.61, "H8": -0.65, "F9": -0.72}, "work_function_eV": {"clean": 4.4, "with_it": 4.65}, "d_band_centre_of_the_bonded_atoms_when_clean_eV": 1.39, "largest_move_of_a_slab_atom_Å": 0.2, "wavenumbers_cm-1": "828i 94 136 153 182 229 259 262 299 385 419 439 488 497 649 661 729 783 803 906 1258 1284 1494 1578 2062 2111 2125"}}, "run_times": ["a search for a fragment's poses with the learned potential PET-MAD (56 atoms): 236 s on 16 vCPUs (AMD EPYC).", "a search for a step's saddles with the learned potential PET-MAD, 2 runs (57 atoms): 1,164 to 1,241 s each on 16 vCPUs (AMD EPYC, Intel Xeon).", "rev-vdW-DF2 search for a saddle and its ends in our DFT code, with the learned potential PET-MAD choosing the steps, 3 runs (57 atoms): 360 to 4,269 s each on 16 vCPUs (AMD EPYC, Intel Xeon).", "rev-vdW-DF2 relaxation of a slab in our DFT code (48 atoms): 69 s on 16 vCPUs (Intel Xeon).", "rev-vdW-DF2 single point on a slab in our DFT code, with a search for lower electronic states, 3 runs (48 to 57 atoms): 25 to 456 s each on 16 vCPUs (Intel Xeon).", "r²SCAN+rVV10 single point on a slab in our DFT code, with a search for lower electronic states, 2 runs (48 to 57 atoms): 90 to 352 s each on 16 vCPUs (AMD EPYC, Intel Xeon).", "optB88-vdW single point on a slab in our DFT code, with a search for lower electronic states, 2 runs (48 to 57 atoms): 50 to 71 s each on 16 vCPUs (AMD EPYC, Intel Xeon).", "RPBE single point on a slab in our DFT code, with a search for lower electronic states, 2 runs (48 to 57 atoms): 24 to 50 s each on 16 vCPUs (AMD EPYC, Intel Xeon).", "searches for saddles and their ends with a learned potential, and not DFT (57 atoms): 21 s on one shared H100.", "rev-vdW-DF2 force constants of an adsorbate by finite differences in our DFT code, 2 runs (57 atoms): 242 to 397 s each on 16 vCPUs (AMD EPYC, Intel Xeon)."]}